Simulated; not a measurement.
{"formula": "La8Bi5Sb", "space_group": "I-4", "property": "Bader charges", "method": {"name": "r²SCAN+rVV10, with Bader's analysis of the density", "program": "our DFT code", "known_error": "In our tests on over 100 crystals, our DFT code's and VASP's mean charges of an element differed by 0.01 e in the median, and by about 0.3 e at most, in perchlorates, where our DFT code's match a calculation with all the electrons."}, "notes": ["A Bader charge is not an oxidation state: in a salt it's usually smaller, and in an alloy it also counts how the atoms share the space.", "Our own script averages the atoms' charges, and gives any maximum of the density on a bond between two like atoms of a non-metal or metalloid to those atoms.", "Electrons between the atoms, as in an electride, count as an atom's unless the density has a maximum there.", "The values leave out spin–orbit coupling."], "caution": "The crystal's structure or ground state is in some doubt; see the notes after the results.", "values": {"mean_charges_e": {"La": 1.28, "Bi": -1.69, "Sb": -1.8}, "mean_basin_volumes_Å3": {"La": 26.6, "Bi": 44.0, "Sb": 42.6}}, "structure": {"cell": {"a": 9.824, "c": 9.844}, "sites": [["La", "8g", 0.0696, 0.3217, 0.9476], ["La", "8g", 0.0712, 0.1838, 0.3031], ["Bi", "2a", 0, 0, 0], ["Bi", "8g", 0.1231, 0.2487, 0.6259], ["Sb", "2c", 0, 0.5, 0.25]], "relaxed_in": "r²SCAN+rVV10", "starting_structure": "a calculated one from the Alexandria database"}, "ground_state": {"method": "r²SCAN+rVV10", "program": "our DFT code", "energy_above_hull_meV_per_atom": 17, "magnetic_order": "ferromagnetic"}, "notes_on_the_results": {"notes": ["The remaining notes are on the crystal's structure and ground state.", "DFT often gives a metal weak moments that the real one lacks, so this one's may not be real."]}, "run_times": {"this_property": ["Our DFT code, r²SCAN+rVV10 single point with Bader charges, 2 runs (14 atoms, 192 k-points, spin-polarised): 1.7 to 2.2 min each on 16 vCPUs (AMD EPYC)."]}}